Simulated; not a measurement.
{"formula": "NbN", "space_group": "P-6m2", "property": "vacancy", "of": {"defect": "N vacancy", "charge": 0}, "method": {"name": "r²SCAN supercell, relaxed in a fixed cell", "program": "dft", "known_error": "In 25 pure metals the vacancy's energy was 0.3 eV from the measured one on average and up to 1.1 eV off; no alloy or metallic compound was checked, and of magnetic compounds only two oxides, whose O vacancies were 0.3 and 0.9 eV too high."}, "notes": ["It is in a supercell of 64 atoms that repeats every 9.7 Å.", "In the compound the chemical potential of N is at most its element's, and wherever it is lower, the vacancy costs less by as much.", "The remaining notes are on the crystal's structure and ground state.", "A real form can lie above another if it is made at high pressure or temperature. DFT can also misrank two forms, as r²SCAN puts rutile above anatase, and hcp Co above bcc."], "structure": {"cell": {"a": 2.953, "c": 2.877}, "sites": [["Nb", "1a", 0, 0, 0], ["N", "1d", "1/3", "2/3", 0.5]], "relaxed_in": "r²SCAN", "starting_structure": "a calculated one from the Materials Project"}, "values": {"formation_energy_with_its_atom_put_in_its_element_eV": 4.69, "the_same_with_no_atom_moved_eV": 4.75, "element_as": "N₂ molecules", "change_of_net_moment_muB": 0.0}, "ground_state": {"method": "r²SCAN", "program": "dft", "energy_above_hull_meV_per_atom": 6, "magnetic_order": "none"}, "notes_on_the_results": {"notes": ["Relaxing moves the nearest atoms: 6 Nb by 0.02 Å outwards on average.", "A learned potential (PET-OMat) gave DFT its first guess, and found no other low minimum by pushing the atoms around this vacancy.", "The remaining notes are on the crystal's structure and ground state.", "The crystal lies 6 meV per atom above another structure of this formula, one built by analogy with a form of TaN, in space group P-62m."]}, "run_times": {"this_property": ["The learned potential PET-OMat, relaxations of a supercell with a vacancy (63 atoms, 1 defect position): 24 s on 16 vCPUs (Intel Xeon).", "r²SCAN relaxation in a fixed cell, 2 runs (3×3×3 k-mesh): 30 s (64 atoms, 3 steps) and 34 s (63 atoms, 5 steps) on 16 vCPUs (AMD EPYC).", "r²SCAN single point, 4 runs (63 atoms): from 24 s (3×3×3 k-mesh) to 2.0 min (6×6×6 k-mesh) on 16 vCPUs (AMD EPYC), summing to 4.2 min.", "r²SCAN single point, 2 runs (2 atoms): 5 s (864 k-points) and 14 s (6,912 k-points) on 4 vCPUs (AMD EPYC).", "Together these used 91 vCPU-minutes.", "Its runs, timed or not, include those on the perfect crystal, but not any shared ones behind its element's energy."]}}